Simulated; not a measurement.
{"formula": "Sb2S3", "space_group": "Pnma", "property": "a dopant's or impurity's charge states, levels and formation energy", "of": {"defect": "interstitial Na"}, "series": ["Guests between the atoms in Sb2S3 (Pnma)", "Na between the atoms in different crystals"], "results": {"r²SCAN+rVV10": {"method": {"name": "r²SCAN+rVV10 supercell at one k-point, searched from several starting structures in PBEsol, corrected for its size, and set against HSE06's band edges, with the energies of the states that are stable or nearly so from a larger supercell of 120 atoms at four k-points", "program": "VASP 6.6.1 for the supercells and the alignment of the band edges, and our DFT code for the host's permittivities, gap in HSE06 and competing phases, with our own scripts for the search, the relaxations and the size correction", "known_error": "As it's run here, against 10 measured levels of interstitials (all in Si or Ge), this method was 0.08 eV off on average, or 7% of the gap (18% at worst), where guessing mid-gap is 27% off. Any that it didn't find in the gap (2) count as at its edge. That passed our mark. The tests of the method as it's run here weren't blind: the calculation, and our rules for which values count, were refined after results on those cases had been seen, though nothing was fitted to them. Formation energies were checked only for 8 interstitial 3d metals in Si, and were 0.43 eV (16%) from measured ones on average, and mostly too low.", "formation_energies": "They are VASP's, all raised by 0.02 eV, which is our DFT code's difference from it on single points at a charge of +1, each with its own elements. That is because VASP's PAW files here are lighter."}, "values": {"host_band_gap_in_HSE06_eV": 1.83, "stable_charges": [1], "further_charges_may_be_stable": true, "transition_levels": [], "formation_energy_with_fermi_level_at_valence_band_top_eV": {"+1": -0.04}, "formation_energy_with_fermi_level_in_mid_gap_eV": 0.87, "growth_for_these_energies": {"favours_the_defect": "most", "chemical_potentials_from_elements_at_0_K_eV": {"Na": -2.19}, "in_equilibrium_with": ["elemental Sb", "solid NaSbS₂ from the Materials Project"]}}, "bader_charges": {"method": "Bader's partition of r²SCAN+rVV10's density in our DFT code, on VASP's structures and spins, in units of e. They are usually much smaller than formal charges.", "by_the_cell's_charge": {"+1": {"guest": 0.85, "nearest_neighbours": [{"element": "Sb", "count": 3, "mean_charge": 1.21, "in_the_perfect_crystal": 1.28}, {"element": "S", "count": 6, "mean_charge": -0.9, "in_the_perfect_crystal": -0.85}]}, "−1": {"guest": 0.83, "nearest_neighbours": [{"element": "Sb", "count": 1, "mean_charge": 0.72, "in_the_perfect_crystal": 1.29}, {"element": "S", "count": 4, "mean_charge": -0.95, "in_the_perfect_crystal": -0.86}]}}}, "second_code": {"method": "Our DFT code repeated the stable states in r²SCAN+rVV10 as single points on VASP's structures and spins, with its own PAW files and its own energies of the elements. It then searched each for a lower electronic state, with the spin free and the atoms held. The structures, the band edges, any change in a larger supercell and any hydrogen-like estimate are taken from the first calculation, so those aren't checked.", "formation_energy_from_the_elements_in_mid_gap": {"VASP_eV": -1.33, "dft_eV": -1.32, "difference_as_percent": 1.2}, "search_by_charge": {"+1": "It found no state more than 0.05 eV lower.", "−1": "It found no state more than 0.05 eV lower."}}}, "HSE06": {"method": {"name": "HSE06 supercell at one k-point, with the atoms relaxed from where r²SCAN+rVV10 left them after a search in PBEsol, and corrected for its size, with r²SCAN+rVV10's changes of energy in a larger supercell of 120 atoms at four k-points", "program": "Our DFT code, after the semilocal runs in VASP 6.6.1, with our own scripts for the search, the relaxations and the size correction", "known_error": "As it's run here, against 9 measured levels of interstitials (all in Si or Ge), this method was 0.13 eV off on average, or 12% of the gap (28% at worst), where guessing mid-gap is 26% off. Any that it didn't find in the gap (2) count as at its edge. That missed our pass mark, since it lacked over a fifth of the levels. It gave no value for 1 more. The tests of the method as it's run here weren't blind: the calculation, and our rules for which values count, were refined after results on those cases had been seen, though nothing was fitted to them."}, "values": {"host_band_gap_eV": 1.84, "stable_charges": [1], "further_charges_may_be_stable": true, "transition_levels": []}}, "DD-RSH-CAM": {"method": {"name": "DD-RSH-CAM supercell at one k-point, with the atoms relaxed from where r²SCAN+rVV10 left them after a search in PBEsol, and corrected for its size, with r²SCAN+rVV10's changes of energy in a larger supercell of 120 atoms at four k-points", "program": "Our DFT code, after the semilocal runs in VASP 6.6.1, with our own scripts for the search, the relaxations and the size correction", "known_error": "As it's run here, against 9 measured levels of interstitials (all in Si or Ge), this method was 0.23 eV off on average, or 20% of the gap (54% at worst), and mostly too high, where guessing mid-gap is 26% off. Any that it didn't find in the gap (2) count as at its edge. That missed our pass mark, since it lacked over a fifth of the levels. It gave no value for 1 more. The tests of the method as it's run here weren't blind: the calculation, and our rules for which values count, were refined after results on those cases had been seen, though nothing was fitted to them."}, "values": {"host_band_gap_eV": 1.81, "stable_charges": [1], "further_charges_may_be_stable": true, "transition_levels": []}}}, "agreement": "The functionals r²SCAN+rVV10, HSE06 and DD-RSH-CAM agree that this defect can turn positive (a donor level), and that it is stable at a charge of +1. A level counts here however deep it is, and needn't dope the crystal. Further charges may be stable in each. These results aren't independent: the hybrids start from r²SCAN+rVV10's structures and spins, or from each other's, and try no other charge, and r²SCAN+rVV10 takes HSE06's band edges.", "formation_energy_from_the_elements_in_mid_gap": {"about": "The guest comes from its element at 0 K, and any atom that it replaces returns to its own, so no compound limits their chemical potentials. The Fermi level is in the middle of HSE06's gap, and each method has its own lowest charge there. The elements have r²SCAN's structures and magnetic orders in each method, but for weak moments and moves worth under 0.05 eV, and any change that r²SCAN found in a larger supercell is added in each. Unless it's noted otherwise, the r²SCAN and rev-vdW-DF2 values are VASP's, shifted by our DFT code's difference from it on single points in r²SCAN. The HSE06 value comes from the same code and supercells as its levels, with no dispersion forces. The rev-vdW-DF2 value comes from single points in VASP on r²SCAN's structures and spins, at each charge within 0.5 eV of the lowest in r²SCAN. HSE06's and rev-vdW-DF2's formation energies haven't been checked against measurements.", "r²SCAN+rVV10": {"program": "VASP, shifted towards our DFT code", "charge": 1, "energy_eV": -1.32}, "HSE06": {"program": "our DFT code", "charge": 1, "energy_eV": -1.1, "by_charge_with_fermi_level_at_valence_band_top_eV": {"+1": -2.02}}, "rev-vdW-DF2": {"program": "VASP, shifted towards our DFT code", "charge": 1, "energy_eV": -0.96}, "agreement": {"on_the_sign": "they agree", "spread_eV": 0.36, "spread_as_percent_of_the_mean_size": 32}}, "explaining_quantities": {"about": "These are for the first supercell, and the charges that came out stable, except those whose energy is only an estimate. Each functional relaxes from the last one's structure, and stops once it's predicted to gain under 8 meV more (16 in r²SCAN, after its first step), so distances may be a few hundredths of an Å off its own minimum, or still the last one's. One k-point can split bonds that should be equal, by as much as 6% for a soft centre in a narrow gap, and so a splitting of that size doesn't show a real distortion. A guest's move off its site may be false too. Orbitals are Kohn–Sham ones at the supercell's one k-point, which misses the band edges, and count from that functional's own valence-band top with no correction for the cell's charge, so they aren't transition levels. The nearest atoms needn't all be bonded.", "host_band_edges_on_r²SCAN+rVV10's_structure_with_the_mean_potentials_aligned": {"r²SCAN+rVV10": {"valence_band_top_eV": 0.0, "conduction_band_bottom_eV": 1.45}, "HSE06": {"valence_band_top_eV": -0.23, "conduction_band_bottom_eV": 1.6}}, "host_static_permittivity_in_r²SCAN_principal_values": [11.1, 76.5, 126.2], "r²SCAN+rVV10": {"moments_and_shares": "within VASP's atomic spheres", "by_charge": {"+1": {"nearest_atoms_Å": {"S": [2.71, 2.71, 2.88, 2.96, 2.99, 3.19], "Sb": [2.96, 2.99, 3.02]}, "largest_move_of_a_host_atom_Å": 0.35, "the_cell's_moment_μB": 0, "highest_filled_orbital": {"eV": -0.17, "percent_on_the_guest": 0}, "lowest_empty_orbital": {"eV": 1.74, "percent_on_the_guest": 0}}, "-1": {"is_settled": false, "nearest_atoms_Å": {"S": [2.57, 2.62, 2.64, 2.99, 3.18], "Sb": [2.89]}, "largest_move_of_a_host_atom_Å": 1.43, "the_cell's_moment_μB": 0, "highest_filled_orbital": {"eV": 0.06, "percent_on_the_guest": 0}, "lowest_empty_orbital": {"eV": 1.73, "percent_on_the_guest": 0}}}}, "HSE06": {"moments_and_shares": "Hirshfeld's and Voronoi's, in our DFT code", "by_charge": {"+1": {"nearest_atoms_Å": {"S": [2.73, 2.73, 2.9, 3.01, 3.04, 3.23], "Sb": [3.03, 3.03, 3.06]}, "largest_move_of_a_host_atom_Å": 0.37, "the_cell's_moment_μB": 0, "highest_filled_orbital": {"eV": -0.21, "percent_on_the_guest": 0}, "lowest_empty_orbital": {"eV": 2.17, "percent_on_the_guest": 0}}, "-1": {"is_settled": false, "nearest_atoms_Å": {"S": [2.58, 2.63, 2.65, 3.01, 3.19], "Sb": [2.91]}, "largest_move_of_a_host_atom_Å": 1.44, "the_cell's_moment_μB": 0, "highest_filled_orbital": {"eV": -0.01, "percent_on_the_guest": 2}, "lowest_empty_orbital": {"eV": 2.21, "percent_on_the_guest": 0}}}}, "DD-RSH-CAM": {"moments_and_shares": "Hirshfeld's and Voronoi's, in our DFT code", "by_charge": {"+1": {"nearest_atoms_Å": {"S": [2.72, 2.73, 2.9, 3.01, 3.04, 3.23], "Sb": [3.03, 3.03, 3.06]}, "largest_move_of_a_host_atom_Å": 0.37, "the_cell's_moment_μB": 0, "highest_filled_orbital": {"eV": -0.21, "percent_on_the_guest": 0}, "lowest_empty_orbital": {"eV": 2.15, "percent_on_the_guest": 0}}, "-1": {"is_settled": false, "nearest_atoms_Å": {"S": [2.58, 2.62, 2.65, 3.0, 3.19], "Sb": [2.92]}, "largest_move_of_a_host_atom_Å": 1.45, "the_cell's_moment_μB": 0, "highest_filled_orbital": {"eV": 0.01, "percent_on_the_guest": 2}, "lowest_empty_orbital": {"eV": 2.18, "percent_on_the_guest": 0}}}}}, "structure": {"host": {"relaxed_in": "r²SCAN+rVV10", "relaxed_by": "our DFT code", "cell": {"a": 11.467, "b": 3.841, "c": 11.223}, "sites": [["Sb", "4c", 0.029, 0.25, 0.1735], ["Sb", "4c", 0.3524, 0.25, 0.9652], ["S", "4c", 0.0497, 0.25, 0.6223], ["S", "4c", 0.2047, 0.25, 0.3092], ["S", "4c", 0.3759, 0.25, 0.561]], "starting_structure": "a calculated one from the Materials Project"}, "defect_in_r²SCAN+rVV10": {"supercell_vectors_Å": [[0.0, 0.0, -11.223], [0.0, -11.467, 0.0], [-11.522, 0.0, 0.0]], "the_16_nearest_atoms_from_the_guest_by_charge_Å": {"+1": [["S", -1.98, -1.77, 0.5], ["S", 2.0, -1.77, 0.5], ["S", 0.0, 1.08, 2.67], ["S", -1.88, 0.19, -2.28], ["Sb", 2.0, 2.15, 0.43], ["Sb", -2.04, 2.14, 0.43], ["S", 1.92, 0.19, -2.29], ["Sb", 0.0, -2.65, -1.45], ["S", -0.02, 3.06, -0.9], ["Sb", 0.02, 1.32, -3.56], ["S", 0.02, -2.61, 3.28], ["Sb", -1.91, -3.74, 2.06], ["Sb", 1.95, -3.73, 2.06], ["Sb", -3.85, -2.4, -1.21], ["Sb", 3.87, -2.4, -1.21], ["S", 0.0, -4.77, -0.27]], "-1, not settled": [["S", 0.1, 1.49, -2.1], ["S", -2.07, -1.6, 0.17], ["S", 2.11, -1.57, 0.19], ["Sb", 0.13, 0.76, 2.78], ["S", -1.8, 2.27, 0.72], ["S", 2.01, 2.34, 0.76], ["Sb", 0.02, -2.54, -2.05], ["Sb", -0.02, 3.51, -0.62], ["S", 0.13, -2.53, 3.18], ["Sb", 1.78, -3.65, 1.47], ["Sb", -3.86, -0.46, 1.98], ["S", -3.77, 1.26, -1.98], ["Sb", 3.95, -0.42, 2.03], ["Sb", -2.02, -3.78, 1.26], ["S", 0.0, -4.46, -0.42], ["S", 3.84, 1.38, -1.97]]}}}, "notes": {"on all the methods": ["Charges from +1 to −1 were calculated, in a supercell of 60 atoms whose images lie 11.2 Å apart. There, at one mean-value k-point, away from Γ, VASP relaxed 101 defect structures with PBEsol, and then, with r²SCAN+rVV10, the best at each charge that the defect held. A relaxation stops, often at its first step in the second functional, once it is predicted to gain under 4 meV more in the first or 8 meV in the second (16 after its first step), and that gain is counted. One that runs out of steps may have up to 50 meV left. The size correction (after Kumagai and Oba) uses a static permittivity of 11 to 126 by axis. Of the structures in PBEsol, 72 began from random places, at charges of +1, 0 and −1, and 22 of these came to no usable end. An earlier best structure at each such charge was also relaxed further in PBEsol, towards a tolerance of 0.2 meV. Where PBEsol left other forms near the best there, the lowest few were relaxed in r²SCAN+rVV10 too. Last, three in PBEsol began from the best structure of a nearby charge. That stage, with its finds carried to nearby charges, lowered the first supercell's own state by 0.11 eV at −1.", "At a charge of −1 at least one starting structure didn't settle, or moved atoms too far out for this cell, and is left out. At a charge of −1 the defect has more electrons than its kind usually holds. The extra electrons may be trapped on the host's atoms beside it, and no run shows whether they would be lower if trapped far away.", "Only its likeliest places and some random ones were calculated, so a lower one may have been missed.", "A guest that takes a host atom's site, and leaves that atom between the others, can count as this defect too, but the search often misses such forms. The values aren't compared with those of the two as separate defects, which may cost less.", "Only the nearest neighbours are listed, so longer bonds may be left out.", "Every value leaves out spin–orbit coupling, which in r²SCAN+rVV10 narrows the host's gap by 0.06 eV (4%).", "The host was relaxed with its symmetry kept. On a coarser k-mesh that both codes took, VASP's gap with the supercell's PAW files differs from our DFT code's in HSE06 by −0.042 eV (−2.3%), and in DD-RSH-CAM by −0.082 eV (−4.5%). The conduction-band bottom is set by our DFT code's gap, so depths below it from VASP's cells would change by as much against VASP's own.", "DD-RSH-CAM's share of exact exchange comes from the electronic permittivity in r²SCAN, and wasn't made self-consistent. Fitted to the screening in the random-phase approximation on r²SCAN's bands, its inverse range is 1.24 Å⁻¹.", "The search can still miss a lower structure. In 91 settled defects of a random sample, twelve further random starting structures at each charge that they held lowered the least energy at some Fermi level by over 0.1 eV in 11, in r²SCAN's first supercell. The median of those falls was 0.4 eV (17% of the gap), and the largest 1.9 eV. Counting unstable charges too, 27 of 424 states fell by over 0.1 eV. This record's search had one more round than was tested there, and how often that still misses a structure wasn't measured.", "At a charge of −1, the search's last stage replaced its earlier state, for a gain of under 0.5 eV. That earlier state could still be the lower in a larger supercell or a hybrid.", "To scale any error here, 0.1 eV is 5.5% of this crystal's gap in HSE06. The tests and other runs of ours that the methods' notes cite mostly used earlier builds of the programs."], "on r²SCAN+rVV10": ["Aligned by the mean electrostatic potential, HSE06's valence-band top lies 0.23 eV below r²SCAN+rVV10's, and its conduction-band bottom 0.15 eV above r²SCAN+rVV10's, whose gap is 1.45 eV with the supercell's settings. Unless it is said below, a deep level stays put while those edges move, so its depth changes by that edge's shift.", "With r²SCAN+rVV10, VASP also relaxed the states that are stable or nearly so in a larger supercell, of 120 atoms whose images lie 16.0 Å apart, and corrected them likewise. That changed their energies by 0.00 eV at +1, −0.01 eV at 0 and +0.09 eV at −1. In that cell they and the perfect crystal were last relaxed with four k-points in place of one, which by itself changed their energies by up to 0.01 eV. The results include those changes, while the structures are the first cell's. Any other charge takes the change of the nearest one that was repeated. Counting from the valence-band top, the first cell alone gave (+1/−1) at 1.49 eV. Not all of that is settled.", "At a charge of +1, it has 6 S at 2.71 to 3.19 Å and 3 Sb at 2.96 to 3.02 Å. At a charge of −1, it has 4 S at 2.57 to 2.99 Å and 1 Sb at 2.89 Å, and one Sb atom has moved 1.4 Å away from it.", "From its element at 0 K, whatever else that would form, it costs 2.19 eV less.", "A charge more negative than 0 would be unusual for this defect, and isn't counted. Whether a charge more negative than +1 is stable isn't known, since that turns on an energy that this method can't give.", "These numbers aren't settled, and are only for information. With the Fermi level at the valence-band top, the formation energy came out at 3.03 eV at a charge of −1. Counted from the valence-band top, the runs put the level (+1/−1) at 1.53 eV.", "With the Fermi level less than 0.04 eV above the valence-band top its energy is below zero, so it would form until it had pushed the Fermi level back.", "The chemical potentials rest on energies at 0 K in r²SCAN+rVV10, by our DFT code, of the elements, the host and any competing phases, each relaxed within its symmetry and searched for lower magnetic states in small cells. Those phases were picked from lists of known and predicted crystals by earlier calculations and learned potentials' estimates, so one may have been missed. Unmeasured cells that seem to be only the host with a little of the guest weren't counted."], "on HSE06": ["Our DFT code then relaxed the perfect cell and three of the defect's structures in HSE06, on the same lattice but without dispersion forces. The perfect cell's atoms moved by up to 0.03 Å, which gained 0.14 eV, and the defect's structures were given the same moves beforehand. The valence-band top and the gap of 1.84 eV are HSE06's by our DFT code for the crystal's own cell, whose atoms were relaxed likewise, but on a k-mesh and with its symmetry kept. That widened the gap by 0.01 eV.", "The study in r²SCAN has these doubts. A charge more negative than 0 would be unusual for this defect, and isn't counted. Whether a charge more negative than +1 is stable isn't known, since that turns on an energy that this method can't give. The hybrid started only from its structures, so a level beside a charge of −1 isn't settled here either.", "At each structure's end our DFT code searched for a lower electronic state, with the net spin free. The atoms were held in that search, so it can miss a state that is lower only once they have moved. For the states that count it found none more than 0.03 eV lower.", "With r²SCAN+rVV10, VASP also relaxed the states that are stable or nearly so in a larger supercell, of 120 atoms whose images lie 16.0 Å apart, and corrected them likewise. That changed their energies by 0.00 eV at +1, −0.01 eV at 0 and +0.09 eV at −1. In that cell they and the perfect crystal were last relaxed with four k-points in place of one, which by itself changed their energies by up to 0.01 eV. HSE06 wasn't run in that cell, and its energies at those charges are given the same changes. Any other charge takes the change of the nearest one that was repeated.", "As the Fermi level rises through the gap, the defect's charge seems to go from +1 to −1. (+1/−1) isn't settled, and came out 1.56 eV above the valence-band top and 0.28 eV below the conduction-band bottom. It takes more than one electron at once (negative U), and there the charge 0 lies 0.28 eV higher by a hydrogen-like estimate.", "Counting from the valence-band top, the study from r²SCAN+rVV10's energies, in HSE06's gap of 1.83 eV on r²SCAN's structure, has (+1/−1) at 1.53 eV. Not all of that study's levels are settled.", "At a charge of +1, it has 6 S at 2.73 to 3.23 Å and 3 Sb at 3.03 to 3.06 Å. At a charge of −1, it has 4 S at 2.58 to 3.01 Å and 1 Sb at 2.91 Å, and one Sb atom has moved 1.4 Å away from it.", "The defect's own relaxation in HSE06 gained 0.04 eV at +1, 0.04 eV at 0 and 0.07 eV at −1."], "on DD-RSH-CAM": ["Our DFT code then relaxed the perfect cell and three of the defect's structures in DD-RSH-CAM, on the same lattice but without dispersion forces. The perfect cell's atoms moved by up to 0.03 Å, which gained 0.10 eV, and the defect's structures were given the same moves beforehand. The valence-band top and the gap of 1.81 eV are DD-RSH-CAM's by our DFT code for the crystal's own cell, whose atoms were relaxed likewise, but on a k-mesh and with its symmetry kept. That widened the gap by 0.01 eV. DD-RSH-CAM's share of exact exchange falls from 100% at short range to 9% at long range, which is the inverse of the crystal's electronic permittivity, and is half way between at 0.4 Å.", "The study in r²SCAN has these doubts. A charge more negative than 0 would be unusual for this defect, and isn't counted. Whether a charge more negative than +1 is stable isn't known, since that turns on an energy that this method can't give. The hybrid started only from its structures, so a level beside a charge of −1 isn't settled here either.", "At each structure's end our DFT code searched for a lower electronic state, with the net spin free. The atoms were held in that search, so it can miss a state that is lower only once they have moved. For the states that count it found none more than 0.03 eV lower.", "With r²SCAN+rVV10, VASP also relaxed the states that are stable or nearly so in a larger supercell, of 120 atoms whose images lie 16.0 Å apart, and corrected them likewise. That changed their energies by 0.00 eV at +1, −0.01 eV at 0 and +0.09 eV at −1. In that cell they and the perfect crystal were last relaxed with four k-points in place of one, which by itself changed their energies by up to 0.01 eV. DD-RSH-CAM wasn't run in that cell, and its energies at those charges are given the same changes. Any other charge takes the change of the nearest one that was repeated.", "As the Fermi level rises through the gap, the defect's charge seems to go from +1 to −1. (+1/−1) isn't settled, and came out 1.54 eV above the valence-band top and 0.27 eV below the conduction-band bottom. It takes more than one electron at once (negative U), and there the charge 0 lies 0.27 eV higher by a hydrogen-like estimate.", "Counting from the valence-band top, the study from r²SCAN+rVV10's energies, in HSE06's gap of 1.8 eV, has (+1/−1) at 1.53 eV. That puts (+1/−1) 0.29 eV below HSE06's conduction-band bottom. Not all of that study's levels are settled.", "At a charge of +1, it has 6 S at 2.72 to 3.23 Å and 3 Sb at 3.03 to 3.06 Å. At a charge of −1, it has 4 S at 2.58 to 3.00 Å and 1 Sb at 2.92 Å, and one Sb atom has moved 1.5 Å away from it.", "The defect's own relaxation in DD-RSH-CAM gained 0.03 eV at +1, 0.03 eV at 0 and 0.05 eV at −1."]}, "run_times": ["HSE06 single point, with a search for lower states, in our DFT code (60 atoms): 343 s on 8 vCPUs (Intel Xeon).", "HSE06 relaxation, with a search for lower states, in our DFT code, 4 runs (60 to 61 atoms): 264 to 1,167 s each on 8 vCPUs (AMD EPYC, Intel Xeon).", "HSE06 band edges of the host in our DFT code, 2 runs (20 atoms): 21 to 49 s each on 16 vCPUs (AMD EPYC, Intel Xeon).", "HSE06 relaxation of the host's own cell in our DFT code (20 atoms): 162 s on 8 vCPUs (Intel Xeon).", "DD-RSH-CAM single point, with a search for lower states, in our DFT code (60 atoms): 290 s on 8 vCPUs (AMD EPYC).", "DD-RSH-CAM relaxation, with a search for lower states, in our DFT code, 4 runs (60 to 61 atoms): 333 to 562 s each on 8 vCPUs (AMD EPYC, Intel Xeon).", "DD-RSH-CAM band edges of the host in our DFT code, 2 runs (20 atoms): 25 to 55 s each on 16 vCPUs (AMD EPYC, Intel Xeon).", "DD-RSH-CAM relaxation of the host's own cell in our DFT code (20 atoms): 129 s on 8 vCPUs (AMD EPYC).", "HSE06 single point of a reference in our DFT code (1 atoms): 14 s on 8 vCPUs (AMD EPYC).", "r²SCAN+rVV10 single point, with a search for lower states, in our DFT code, 3 runs (60 to 61 atoms): 51 to 69 s each on 8 vCPUs (Intel Xeon).", "r²SCAN+rVV10 single point of a reference in our DFT code (1 atoms): 8 s on 8 vCPUs (Intel Xeon)."]}